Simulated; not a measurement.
{"material": "amorphous SiO₂/largely crystalline HfO₂ with an oxide layer of 75% Al and 25% Zr", "family": "dipole layers between amorphous silica and largely crystalline hafnia", "design": {"dopant": "Al", "codopant": "Zr", "share": 25}, "added_cations_1e14_per_cm2": {"Al": 5.44, "Zr": 1.81}, "method": "Learned potentials made this structure. NEP89 quenched the two films, and PET-MAD relaxed them, and then, with every mass set to 25 u, melted the middle of the stack at 5000 K, held it at 3200 K for 4.5 ps, cooled it to 1400 K in 9 ps and then to 100 K, and relaxed it. r²SCAN at 500 eV (PAW, Γ point, dipole correction) then relaxed it for up to 12 steps, towards 0.12 eV/Å. Atoms tagged 0 stayed where the potentials put them, and those tagged 2 moved as one body. The undoped stacks' and crystalline oxides' values were calculated beforehand in the DFT code, with the same PAW files. A threshold shift is the vacuum step of a blank, which is the same stack with a layer of HfO₂, less this stack's.", "check_against_measurements": "This method missed its check: for six elements, differences between mean shifts were 0.32 V off, where 0.25 was allowed and predicting no change gives 0.44. That supports a large change's direction, and not its size. The other quantities are unchecked. Measured with Al alone, in other stacks: +40 mV for each 10¹⁴/cm² (Suarez-Segovia et al., IEEE Electron Device Letters), and +0.12 V for 0.56 nm of its oxide (Zheng et al., IEEE Transactions on Electron Devices, 2022). No measured shift was compared for Zr.", "limits": "There is no silicon channel, gate metal or fixed charge, and the layer was put at the interface by hand. The potentials have no explicit long-range electrostatics. PET-MAD's energies favour large dipoles more than r²SCAN's do, so it probably exaggerates differences between layers. The slab's free faces can set its gap. The melt's height is fixed by an assumed volume for each oxide, which the added thickness mostly repeats.", "note": "This is one small glass. Its step scatters from glass to glass by 0.6 to 1.2 V, depending on the layer, so only the mean of many is a prediction. A state's shares are as the DFT code divides it among the atoms, and another division would give other shares.", "zero_of_the_shifts": "The blank only adds HfO₂ to HfO₂, which should shift nothing, yet its vacuum step lies 0.26 ± 0.05 V from that of the stack with no layer, for an unknown cause. So the zero of these shifts is unsure by about that much, and those from the blank were mostly more negative than the measured ones.", "threshold_shift_of_all_cells_V": {"mean": 0.137, "standard_error": 0.077, "cells": 126, "mean_from_the_stack_with_no_layer": 0.397}, "r2SCAN": {"vacuum_step_hafnia_less_silica_eV": -1.198, "slab_gap_eV": 4.206, "highest_filled_state_shares": {"O": 0.94, "Si": 0.0, "Hf": 0.06, "Zr": 0.0, "Al": 0.0}, "lowest_empty_state_shares": {"O": 0.37, "Si": 0.01, "Hf": 0.23, "Zr": 0.38, "Al": 0.01}, "threshold_shift_V": -0.708, "largest_force_left_eV_per_angstrom": 0.081, "dopants": {"Al": {"effective_coordination_number": 3.86, "oxygen_bond_angstrom": 1.762, "share_of_its_oxygens_on_Si": 0.55, "share_of_its_oxygens_on_Hf": 0.35}, "Zr": {"effective_coordination_number": 6.26, "oxygen_bond_angstrom": 2.14, "share_of_its_oxygens_on_Si": 0.21, "share_of_its_oxygens_on_Hf": 0.86}}, "Si_O_Si_bridges": 41, "oxygens_on_one_Si": 14, "O_O_bonds": 0}, "structure_from_the_learned_potentials": {"cell_angstrom": [10.5, 10.5, 29.0], "elements": "O O O O O Si O Si O O O O Si O Si O Si O Si O O O O Si O Si Si Si O Si O O O Si O Si Si O Si Si O O Si O O Si O Si O O O O O O O Si Si O O O O Si O O O O O O Si O O Si O Hf O O O O Hf Hf O O Hf O O Hf O O Hf O Hf O O O O O Hf O Hf O O O O O O O Hf O O O Hf Hf Hf O O Hf O Hf Hf O O O Hf Hf Hf O O O O O O Hf Hf Hf O O Hf O O O O O O Hf O Zr O O O O Al O O O O O O Al Al O Zr O Al Al Al", "tags": "000101110101011001100000000101101110000000101101110011000101111110111101122221211211221121212222121122221221211221121212221111222112111211111212111111111111111111111", "positions_angstrom": [[1.98, 3.914, 8.054], [7.871, 2.614, 8.171], [5.545, 5.747, 6.675], [5.257, 8.242, 10.564], [4.013, 0.08, 6.095], [1.956, 2.202, 11.403], [4.08, 5.252, 10.764], [0.828, 4.873, 11.7], [9.98, 6.447, 5.294], [1.538, 4.774, 20.044], [4.756, 4.007, 8.443], [7.153, 1.159, 11.722], [0.583, 4.335, 8.783], [7.218, 9.708, 9.838], [4.097, 8.849, 11.52], [0.914, 9.46, 9.033], [7.845, 2.907, 6.556], [0.822, 3.275, 11.879], [2.06, 10.443, 9.611], [8.814, 4.104, 6.035], [8.344, 1.584, 5.721], [6.611, 7.559, 8.352], [1.002, 4.284, 5.64], [5.262, 9.753, 6.711], [1.362, 9.98, 6.519], [8.335, 0.04, 6.243], [10.143, 5.045, 6.134], [1.811, 0.844, 14.118], [5.351, 8.254, 6.088], [7.177, 4.18, 16.893], [6.143, 1.238, 14.486], [2.798, 0.661, 8.347], [2.158, 5.387, 12.716], [8.094, 0.064, 10.9], [3.097, 2.92, 10.504], [9.176, 7.733, 5.932], [5.084, 4.227, 6.874], [10.095, 8.07, 7.229], [2.203, 3.553, 6.465], [0.196, 9.522, 7.584], [6.27, 3.27, 6.306], [4.989, 9.603, 8.298], [6.944, 2.777, 11.533], [9.394, 0.018, 7.498], [9.043, 0.976, 9.97], [4.375, 3.817, 10.022], [2.123, 1.965, 6.16], [3.752, 5.949, 12.189], [1.262, 1.955, 15.232], [9.978, 5.578, 12.16], [6.756, 10.362, 6.583], [8.835, 9.25, 5.314], [3.373, 7.505, 12.077], [4.66, 9.742, 12.719], [10.26, 2.956, 8.956], [2.582, 0.539, 6.748], [6.294, 7.138, 6.805], [3.069, 9.666, 10.585], [7.734, 7.048, 6.124], [8.977, 9.679, 11.861], [10.467, 5.368, 14.624], [9.518, 6.249, 13.586], [5.378, 7.9, 20.067], [4.895, 5.658, 13.262], [1.309, 1.062, 10.492], [10.331, 5.324, 7.736], [5.626, 3.04, 10.651], [0.998, 5.156, 10.124], [8.828, 2.462, 9.452], [8.215, 3.341, 10.682], [3.7, 4.014, 6.057], [6.038, 8.784, 9.269], [8.357, 9.751, 14.491], [1.838, 7.32, 22.179], [5.336, 0.636, 23.706], [0.088, 0.95, 21.88], [5.335, 3.444, 23.644], [8.648, 7.424, 16.761], [8.839, 2.069, 22.174], [7.148, 8.707, 19.564], [5.355, 9.43, 15.527], [1.836, 0.637, 23.701], [3.048, 2.721, 16.035], [4.266, 0.199, 19.36], [5.339, 8.697, 23.652], [5.339, 7.321, 22.183], [0.32, 4.666, 17.767], [4.356, 1.724, 17.277], [3.589, 9.985, 23.278], [2.001, 7.373, 20.07], [0.09, 9.987, 23.276], [10.165, 2.226, 17.723], [3.587, 0.951, 21.886], [8.838, 5.884, 23.704], [5.333, 5.883, 23.706], [7.092, 8.729, 21.701], [4.218, 7.646, 16.311], [0.088, 6.203, 21.884], [8.563, 1.007, 18.252], [2.978, 3.682, 17.969], [1.836, 5.883, 23.699], [3.587, 6.204, 21.884], [1.834, 3.444, 23.639], [7.087, 6.204, 21.891], [8.969, 4.682, 19.622], [3.581, 3.473, 21.689], [0.085, 4.733, 23.268], [1.743, 9.795, 19.284], [0.087, 8.724, 21.698], [6.836, 0.161, 19.122], [0.188, 3.4, 19.529], [3.584, 4.734, 23.27], [5.336, 2.069, 22.177], [8.891, 2.246, 15.143], [9.282, 9.811, 18.89], [7.089, 9.987, 23.282], [4.138, 3.168, 14.544], [1.836, 2.068, 22.17], [9.241, 6.075, 18.102], [1.841, 8.695, 23.648], [8.836, 3.445, 23.643], [0.083, 3.475, 21.685], [2.034, 5.687, 18.473], [3.623, 2.172, 19.264], [0.284, 8.624, 19.554], [3.746, 9.24, 17.437], [7.086, 3.478, 21.691], [7.088, 0.954, 21.892], [8.839, 8.696, 23.656], [8.754, 7.419, 19.849], [1.88, 4.34, 15.707], [7.086, 4.734, 23.275], [7.188, 3.662, 19.633], [3.478, 8.717, 19.447], [6.769, 5.119, 18.166], [8.842, 0.638, 23.703], [7.343, 8.492, 15.883], [1.747, 2.095, 20.025], [5.405, 2.703, 20.0], [7.493, 0.199, 16.64], [6.363, 8.505, 17.69], [3.596, 8.727, 21.696], [6.354, 4.229, 15.474], [8.839, 7.323, 22.184], [8.71, 2.189, 19.977], [10.309, 3.418, 15.98], [5.989, 6.956, 15.457], [8.676, 4.667, 16.547], [3.219, 0.506, 14.906], [7.938, 6.162, 13.812], [6.334, 5.709, 14.254], [2.443, 1.54, 12.781], [6.744, 3.508, 12.955], [7.224, 2.735, 17.694], [0.463, 7.126, 18.154], [0.679, 10.295, 13.783], [10.091, 7.728, 13.663], [5.804, 2.952, 14.293], [1.748, 5.685, 14.614], [2.761, 6.958, 15.209], [5.376, 0.008, 17.58], [3.683, 6.806, 18.046], [7.846, 0.867, 15.013], [4.794, 10.496, 14.251], [9.739, 9.389, 13.379]]}, "structure_after_r2SCAN": {"cell_angstrom": [10.5, 10.5, 29.0], "elements": "O O O O O Si O Si O O O O Si O Si O Si O Si O O O O Si O Si Si Si O Si O O O Si O Si Si O Si Si O O Si O O Si O Si O O O O O O O Si Si O O O O Si O O O O O O Si O O Si O Hf O O O O Hf Hf O O Hf O O Hf O O Hf O Hf O O O O O Hf O Hf O O O O O O O Hf O O O Hf Hf Hf O O Hf O Hf Hf O O O Hf Hf Hf O O O O O O Hf Hf Hf O O Hf O O O O O O Hf O Zr O O O O Al O O O O O O Al Al O Zr O Al Al Al", "tags": "000101110101011001100000000101101110000000101101110011000101111110111101122221211211221121212222121122221221211221121212221111222112111211111212111111111111111111111", "positions_angstrom": [[1.98, 3.914, 8.054], [7.871, 2.614, 8.171], [5.545, 5.747, 6.675], [5.21, 8.159, 10.516], [4.013, 0.08, 6.095], [1.939, 2.141, 11.398], [4.029, 5.196, 10.739], [0.785, 4.8, 11.692], [9.98, 6.447, 5.294], [1.462, 4.431, 19.99], [4.756, 4.007, 8.443], [7.145, 1.118, 11.721], [0.583, 4.335, 8.783], [7.183, 9.682, 9.854], [4.055, 8.756, 11.478], [0.914, 9.46, 9.033], [7.845, 2.907, 6.556], [0.796, 3.204, 11.861], [2.061, 10.43, 9.604], [8.814, 4.104, 6.035], [8.344, 1.584, 5.721], [6.611, 7.559, 8.352], [1.002, 4.284, 5.64], [5.262, 9.753, 6.711], [1.362, 9.98, 6.519], [8.335, 0.04, 6.243], [10.143, 5.045, 6.134], [1.766, 0.667, 14.068], [5.351, 8.254, 6.088], [7.104, 3.885, 16.861], [6.089, 1.023, 14.46], [2.798, 0.661, 8.347], [2.102, 5.297, 12.706], [8.084, 0.03, 10.895], [3.093, 2.853, 10.512], [9.176, 7.733, 5.932], [5.084, 4.227, 6.874], [10.095, 8.07, 7.229], [2.203, 3.553, 6.465], [0.196, 9.522, 7.584], [6.27, 3.27, 6.306], [4.989, 9.603, 8.298], [6.922, 2.728, 11.522], [9.394, 0.018, 7.498], [9.018, 0.955, 9.961], [4.356, 3.769, 10.01], [2.123, 1.965, 6.16], [3.686, 5.864, 12.175], [1.212, 1.758, 15.191], [9.906, 5.453, 12.136], [6.756, 10.362, 6.583], [8.835, 9.25, 5.314], [3.313, 7.421, 12.034], [4.647, 9.624, 12.672], [10.26, 2.956, 8.956], [2.582, 0.539, 6.748], [6.294, 7.138, 6.805], [3.049, 9.626, 10.57], [7.734, 7.048, 6.124], [8.967, 9.623, 11.836], [10.406, 5.172, 14.602], [9.466, 6.081, 13.585], [5.31, 7.534, 20.0], [4.823, 5.53, 13.235], [1.277, 1.034, 10.464], [10.331, 5.324, 7.736], [5.614, 2.993, 10.633], [0.992, 5.133, 10.132], [8.827, 2.45, 9.453], [8.199, 3.309, 10.693], [3.7, 4.014, 6.057], [6.015, 8.763, 9.268], [8.289, 9.509, 14.442], [1.762, 6.937, 22.111], [5.259, 0.254, 23.639], [0.011, 0.567, 21.812], [5.258, 3.061, 23.576], [8.53, 7.154, 16.788], [8.762, 1.687, 22.106], [7.065, 8.361, 19.487], [5.294, 9.176, 15.468], [1.759, 0.254, 23.634], [3.003, 2.505, 16.007], [4.205, -0.124, 19.318], [5.263, 8.314, 23.585], [5.263, 6.938, 22.115], [0.246, 4.34, 17.73], [4.26, 1.433, 17.236], [3.512, 9.602, 23.21], [1.934, 7.013, 20.005], [0.013, 9.604, 23.208], [10.084, 1.906, 17.662], [3.511, 0.568, 21.818], [8.762, 5.502, 23.636], [5.257, 5.5, 23.638], [7.016, 8.346, 21.633], [4.17, 7.384, 16.275], [0.011, 5.82, 21.816], [8.505, 0.668, 18.207], [2.945, 3.411, 17.954], [1.76, 5.5, 23.632], [3.511, 5.821, 21.816], [1.758, 3.061, 23.571], [7.011, 5.822, 21.823], [8.888, 4.334, 19.567], [3.505, 3.09, 21.621], [0.009, 4.35, 23.201], [1.681, 9.44, 19.238], [0.011, 8.341, 21.63], [6.779, -0.181, 19.08], [0.111, 3.07, 19.472], [3.507, 4.351, 23.202], [5.26, 1.686, 22.109], [8.824, 1.987, 15.106], [9.221, 9.47, 18.831], [7.013, 9.604, 23.214], [4.088, 2.974, 14.524], [1.76, 1.686, 22.103], [9.164, 5.766, 18.075], [1.765, 8.312, 23.58], [8.76, 3.062, 23.575], [0.006, 3.092, 21.618], [1.966, 5.36, 18.423], [3.546, 1.853, 19.228], [0.218, 8.287, 19.497], [3.674, 8.965, 17.386], [7.009, 3.095, 21.623], [7.012, 0.572, 21.825], [8.763, 8.313, 23.588], [8.672, 7.068, 19.795], [1.84, 4.145, 15.713], [7.01, 4.352, 23.207], [7.105, 3.325, 19.584], [3.41, 8.374, 19.382], [6.667, 4.796, 18.14], [8.766, 0.255, 23.636], [7.279, 8.214, 15.825], [1.662, 1.75, 19.951], [5.344, 2.333, 19.941], [7.435, -0.101, 16.592], [6.242, 8.221, 17.62], [3.52, 8.344, 21.629], [6.297, 3.986, 15.444], [8.763, 6.94, 22.116], [8.624, 1.835, 19.919], [10.239, 3.15, 15.961], [5.926, 6.682, 15.427], [8.598, 4.385, 16.52], [3.164, 0.305, 14.851], [7.886, 6.002, 13.82], [6.285, 5.454, 14.201], [2.388, 1.428, 12.762], [6.669, 3.42, 12.965], [7.16, 2.422, 17.629], [0.385, 6.8, 18.094], [0.642, 10.116, 13.728], [10.038, 7.559, 13.654], [5.748, 2.729, 14.265], [1.68, 5.484, 14.621], [2.705, 6.756, 15.163], [5.3, -0.276, 17.554], [3.599, 6.517, 17.984], [7.777, 0.613, 14.984], [4.745, 10.286, 14.238], [9.693, 9.217, 13.346]]}, "run_times": ["melt and quench of 2 cells with the learned potential PET-MAD, 64 runs (165 atoms): 2,112 to 6,407 s each on 4 vCPUs (AMD EPYC, Intel Xeon).", "r²SCAN relaxation, 128 runs (165 atoms): 99 to 1,020 s each on 16 vCPUs (AMD EPYC, Intel Xeon).", "HSE06 single point, 3 runs (165 atoms): 383 to 416 s each on 16 vCPUs (AMD EPYC)."]}